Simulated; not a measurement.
{"formula": "Cs3NpBr6", "space_group": "P2_1/c", "property": "band gap", "method": {"name": "HSE06, without phonons or spin–orbit coupling", "program": "dft", "known_error": "We have no test on such magnets, and in our tests on four magnetic dioxides of actinides HSE06 missed the measured gap by 0.3 eV on average."}, "notes": ["The least direct gap is taken within one spin.", "Spin–orbit coupling, which is left out, splits a partly filled f shell, and may change this gap markedly.", "Coordinates of k are in the reciprocal axes of the conventional cell.", "The remaining notes are on the crystal's structure and ground state.", "A partly filled 5f shell has several states in r²SCAN, and a calculation can end in one that is up to 0.1 eV per atom above the lowest, with another gap and another ranking of the magnetic orders.", "The ground state's moments on neptunium are the spins alone, without the orbital moments that spin–orbit coupling brings. The real moments on neptunium, and their order, may be quite different, or they may vanish.", "r²SCAN puts the filled 5f levels of neptunium too high and the empty ones too low, so the real gap may be much wider than r²SCAN's, as it was by 1.5 to 2 eV in our tests of three dioxides.", "r²SCAN+rVV10 can choose the wrong magnetic order, or give one to a crystal that really has none."], "caution": "The crystal's structure or ground state is in some doubt; see the notes after the results.", "values": {"band_gap_eV": 3.8, "gap_type": "indirect, but nearly direct", "valence_top_at": "Γ", "conduction_bottom_at": "zone-boundary point k = (0.5, 0, −1)", "least_direct_gap_eV": 3.83, "least_direct_gap_at": "zone-boundary point k = (0.5, 0, −1)", "band_gap_with_spin_orbit_eV": null}, "structure": {"cell": {"a": 8.035, "b": 9.145, "c": 14.655, "beta": 126.44}, "sites": [["Cs", "2a", 0, 0, 0], ["Cs", "4e", 0.2903, 0.0866, 0.7491], ["Np", "2d", 0.5, 0, 0.5], ["Br", "4e", 0.1418, 0.0573, 0.2717], ["Br", "4e", 0.2507, 0.6627, 0.0481], ["Br", "4e", 0.4202, 0.226, 0.0684]], "relaxed_in": "r²SCAN+rVV10", "starting_structure": "a calculated one from the Alexandria database"}, "ground_state": {"method": "r²SCAN+rVV10", "program": "dft", "energy_above_hull_meV_per_atom": 37, "band_gap_eV": 1.92, "band_gap_with_spin_orbit_eV": 1.79, "magnetic_order": "ferromagnetic", "kind_of_order_is_decided_in_this_method": false}, "notes_on_the_results": {"notes": ["Both edges belong to the majority spin.", "HSE06 with spin–orbit coupling isn't set up here for magnets. The change that the coupling makes in r²SCAN+rVV10 would leave a gap of 3.66 eV, but what it does to this partly filled shell there needn't hold in HSE06.", "The remaining notes are on the crystal's structure and ground state.", "Another structure of this formula, one built by analogy with a form of Cs₃LaBr₆, in space group P2_1/c too but with its atoms arranged differently, lies 32 meV per atom below the crystal.", "The magnetic order is undecided, since the lowest states are too close to rank with confidence. The spins lie 8.0 Å or more apart and hardly couple, so they would be paramagnetic at all but the lowest temperatures."]}, "run_times": {"this_property": ["HSE06 single point with band energies, 2 runs (20 atoms, 12 k-points, bands at 6 k-points, spin-polarised): 11 to 13 min each on 32 vCPUs (Intel Xeon).", "PBEsol+U single point, 2 runs (20 atoms, 4 k-points, spin-polarised): 14 to 57 s each on 4 vCPUs (AMD EPYC).", "PBEsol+U single point (20 atoms, 4 k-points, spin-polarised): 71 s on 16 vCPUs (Intel Xeon).", "PBEsol+U search for the lowest filling of the orbitals (20 atoms, 4 k-points, spin-polarised, light settings): 3.3 min on 4 vCPUs (AMD EPYC).", "Together these used 14 vCPU-hours."]}}